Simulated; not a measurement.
{"title": "Selective deposition: binding and first reactions of Mo(CO)₆ [hexacarbonylmolybdenum] on bare Co(0001)", "notation": "A star marks what is bound to the surface. CO is carbonyl.", "series": [{"series": "Selective deposition: Mo(CO)₆ [hexacarbonylmolybdenum] on each surface", "what_changes": "the surface"}, {"series": "Selective deposition: each precursor on bare Co(0001)", "what_changes": "the precursor"}], "method": {"slab": "The slab was cut from the bulk crystal, with 4 atomic layers. The lowest 2 are held at the bulk's places. For this record DFT relaxed all but the 32 held atoms of the slab's 64 (Co₆₄), in a periodic cell of 9.85 by 9.85 Å at 120° (0.84 nm²) that is 27.5 Å high.", "dft": "Plane-wave PAW DFT in our DFT code, with a cutoff of 540 eV (around which the plane waves fade out), a 3×3 mesh of k-points shifted from Γ by 0.5 and 0.5 of a step, Gaussian smearing of 0.2 eV and a dipole correction. Each gas is one molecule in a box, at the same cutoff. Structures were converged on r²SCAN+rVV10's own forces, to 0.03 eV/Å unless a doubt says otherwise, by our optimiser, in which a learned potential only chooses the next point. Each energy is then a single point with a search for lower electronic states, magnetic ones included. That search keeps the slab's magnetic order.", "search_for_poses": "Poses of the whole molecule were proposed by the learned potential PET-MAD-S 1.6.0, the learned potential PET-OMat-S 1.0.0 and another learned potential, from 640 starts and by brief heating. DFT relaxed 13 of the lowest. The bound state is the lowest that stayed whole, of those and of the reactions' own starts, and a lower one may exist.", "search_for_reactions": "The sorts of reaction were chosen by rule, from the molecule's groups and the face's sites. Each was searched with the potential PET-MAD (PET-MAD-S 1.6, learned from r²SCAN without spin), with D3(BJ) added, from many docked starts at a few sites of each kind and from the lowest poses, by climbing from half-made bonds and by driving them. DFT followed the likeliest paths of the likeliest sorts, going by their tops and by how firmly their products are held. A product is its own path's, and a lower one may lie at another site. A saddle has a negative curvature in DFT, and was followed down on both sides. No barrier was searched for between the gas, the bound state and a path's own start. A lower path, or another reaction altogether, may exist.", "warnings": "The optimiser's points go through the program's interface for dynamics, which can warn of a trajectory's energy whenever the search jumps to an unrelated structure. A real change of electronic state at a given structure shows against its single point, and is then listed as a doubt.", "states": "All of these are r²SCAN+rVV10's, unless a key names another method. An atom's number is its place in the cell, and a bonded neighbour is any atom within about 1.3 times the sum of the covalent radii, which at a saddle can be a mere contact. Energies count from the surface before the step, with any arriving gas far away. An imaginary wavenumber is from DFT's curvature along a direction that the optimiser's model gave, so its size is a lower limit. Atoms' moments are Hirshfeld's. Where a molecule has no bound empty level, its LUMO is a state of its box. A d band's centre is taken from 10 eV below the Fermi level to 5 eV above. The dipole is the whole cell's, and is positive where its positive end is on top. Lists of vibrations hold the other atoms still, and so can give a smaller imaginary one. Positions are those of the molecule and the atoms that hold it, with the vacuum along +z."}, "known_errors": ["This method's transition states missed our check against measurements: r²SCAN+rVV10 put 18 of 19, mostly of small molecules on silicon and metals, lower against the gas than experiments do, and was off by 0.38 eV on average (76% of their mean size, or 3.7 decades in a rate at 250 °C), and rev-vdW-DF2 by 0.30 eV (59%). A second check judged r²SCAN+rVV10's mean errors by pass marks that we fixed beforehand. Its measurements are mostly of small molecules, and its desorptions mostly of weakly bound ones, near 200 K. The 55 free-energy barriers to desorption from metals were 22% off, mostly too high, which passes, but is no better than guessing one value for all (rev-vdW-DF2 was 30% off, mostly too low, and misses). Without Au and Ag r²SCAN+rVV10's error is 32%, which would miss. The 31 on bare oxides and graphite were 18% off, which passes (rev-vdW-DF2 was 29% off, and misses). The 20 prefactors of desorption were 1.5 decades off, mostly too high, which only just passes, but is no better than guessing one value for all. The 16 free-energy barriers to a first reaction on metals were 26% off, mostly too low, which misses (rev-vdW-DF2 was 26% off, mostly too low, and misses). The 14 free-energy barriers to a layer's decomposition on metals were 51% off, mostly too high, which misses, and is no better than guessing one value for all (rev-vdW-DF2 was 50% off, and misses). The worst was four times too high, in a perfect layer that left its fragments no free site, and 3 more layers gave no value. The 10 chances that a precursor reacts at a collision were 4.2 decades off, too high in 8, which misses, and is no better than guessing one value for all (rev-vdW-DF2 was 4.0 decades off, too high in 8, and misses). About half of those references are our estimates from the dose that saturates a face, whereas the calculation is for its best site. The 12 chances that H₂ or CH₄ reacts at a collision with a metal were 1.6 decades off, too high in 12, which passes (rev-vdW-DF2 was 1.0 decades off, too high in 10, and passes). The 43 full layers' densities were 27% off, which misses. On metals the outcome was right for 42 of 43 molecules that react on heating, and 18 of 27 that leave whole, which misses. Another 5 of its slowest cases hadn't ended. No rate was checked for a precursor of Mo, Ru or Hf, on a native oxide, or for any precursor on a layer.", "In r²SCAN+rVV10, 39 bound states moved by 0.02 eV on average (1% of the binding), and by 0.2 eV at most. The tops of 34 fastest reactions moved by 0.11 eV (11% of the barrier): four were lower by 0.1 to 0.5 eV, and three were higher, the worst by 0.8 and 1.2 eV. Once a slower reaction's top fell by 0.5 eV, which made it the fastest. Both searches share their potentials and their rules for sites, so they can miss the same path.", "Four cases with cobalt's spin, three of them on its oxide, were repeated in VASP as r²SCAN+rVV10 single points. Of their 14 energies, 12 agree within 0.03 eV (by 1% of their mean size, on average). The other two are 0.4 and 1.1 eV higher in VASP (32% and 24%), which kept another spin in the first, and probably another electronic state in the second. Two repeats on the metal didn't finish.", "Outside the rates, energies are electronic ones, extrapolated to no smearing, with no zero-point, thermal or entropy terms and no spin–orbit coupling. They hold for this slab and coverage, and the slab's size wasn't varied for this case.", "The face is one ideal slab, without steps, defects or impurities other than any that its description names, and it carries one such molecule in each cell.", "These are calculated steps on ideal slabs, and no forecast of whether or where a film grows, even where the methods agree. A rule that we built on such steps called 22 of 50 published cases of selective deposition rightly (44%), where always saying “no selectivity” gets 25."], "doubts": ["Some of these results are doubtful; see the notes after them."], "binding": {"value": {"quantity": "adsorption energy, which is negative where it binds. With its sign turned it's the barrier to desorption, if none lies in the way of adsorption", "eV": {"r²SCAN+rVV10": -2.74, "optB88-vdW": -2.38, "rev-vdW-DF2": -2.52, "RPBE": -0.19}}, "relaxed_poses_above_the_lowest_in_r²SCAN+rVV10_eV": "0.00 (it reacted), 0.31 (it reacted), 0.83 (it reacted), 0.98 (it reacted), 1.00 (it reacted), 1.37, 1.61, 3.63, 3.63, 3.63, 3.63, 3.64, 3.65. These are the relaxations' own energies, before any search for a lower magnetic state.", "held_by": "6 bonds between its C and the face's Co, 3 bonds between its Mo and the face's Co and 1 bond between its O and the face's Co", "shortest_distances_Å": {"its C to the face's Co": 1.82, "its Mo to the face's Co": 2.73, "its O to the face's Co": 2.21}, "its_most_stretched_bond": "Mo–C, by 13%", "states": {"the surface alone": {"bonded_neighbours_Å": {"Co49": "9 Co at 2.39 to 2.46", "Co54": "9 Co at 2.39 to 2.46"}, "bader_charges_e": {"Co49": -0.02, "Co54": -0.02}, "moments_muB": {"cell": 114.57, "Co49": 1.8, "Co54": 1.8}, "work_function_eV": 5.11, "d_band_centres_from_the_fermi_level_eV": {"Co49": -1.72, "Co54": -1.72}, "cell's_moment_by_method_muB": {"r²SCAN+rVV10": 114.6, "rev-vdW-DF2": 106.6, "optB88-vdW": 106.2, "RPBE": 107.5}, "dipole_e_Å": 0.02}, "the free molecule": {"bonded_neighbours_Å": {"Mo65": "C74 2.05, C66 2.05, C72 2.05, C70 2.05, C68 2.05, C76 2.05", "C66": "O67 1.14, Mo65 2.05", "C74": "O75 1.14, Mo65 2.05"}, "bader_charges_e": {"Mo65": 1.45, "C66": 0.93, "C74": 0.93}, "homo_lumo_gap_eV": {"r²SCAN+rVV10": 3.91}}, "the bound molecule": {"bonded_neighbours_Å": {"Co49": "C74 1.83, 9 Co at 2.44 to 2.51, Mo65 2.73", "Co54": "C66 1.82, 9 Co at 2.44 to 2.51, Mo65 2.74", "Mo65": "C76 2.00, C68 2.01, C72 2.01, C70 2.26, C74 2.28, C66 2.31, Co53 2.73, Co49 2.73, Co54 2.74", "C66": "O67 1.20, Co54 1.82, Co55 2.31, Mo65 2.31", "C74": "O75 1.20, Co49 1.83, Co64 2.31, Mo65 2.28"}, "bader_charges_e": {"Co49": 0.0, "Co54": 0.0, "Mo65": 1.32, "C66": 0.58, "C74": 0.57, "sum over the atoms from the gas": -1.21}, "moments_muB": {"cell": 113.73, "Co49": 1.29, "Co54": 1.27, "Mo65": -0.05, "C66": -0.06, "C74": -0.06}, "work_function_eV": 5.43, "dipole_e_Å": -0.13}}, "vibrations": {"method": "r²SCAN+rVV10, harmonic, with imaginary wavenumbers written as negative", "moving_atoms": "C6MoO6", "zero_point_energy_less_the_reactants_eV": -0.06, "wavenumbers_per_cm": [2092, 2032, 2029, 1667, 1653, 1646, 583, 567, 564, 505, 489, 486, 465, 447, 422, 419, 401, 398, 372, 370, 368, 303, 252, 246, 230, 213, 203, 153, 92, 91, 83, 79, 75, 75, 64, 62, 45, 36, 33]}, "positions_Å": "Co49 1.20 0.71 12.08; Co53 3.71 0.69 12.08; Co54 2.47 2.87 12.08; Co55 1.21 5.01 12.07; Co57 6.19 0.71 12.07; Co64 -0.03 -1.45 12.07; Mo65 2.47 1.41 14.40; C66 1.96 3.55 13.69; O67 1.56 4.54 14.24; C68 3.63 2.50 15.62; O69 4.29 3.11 16.32; C70 4.55 0.83 13.70; O71 5.63 0.68 14.21; C72 0.94 1.88 15.62; O73 0.09 2.15 16.33; C74 0.89 -0.09 13.70; O75 0.22 -0.94 14.22; C76 2.82 -0.16 15.60; O77 3.02 -1.05 16.29"}, "reactions": [{"sort": "scission of its Mo–CO bond", "equation": "Mo(CO)₆ → Mo(CO)₅* + CO*", "reacting_bonds": {"where_the_path's_search_began": "with only the ligand brought to a Co atom bonded to nine Co", "bonds_to_break": ["Mo65–C66"], "pairs_that_the_search_drew_together": ["C66–Co55"]}, "outcome": "Two saddles were found on the path. The product has a lower form, which a learned potential found and DFT relaxed, and the way to it wasn't calculated. The reaction energy is that form's.", "doubts": ["Some of these results are doubtful; see the notes after them."], "values": [{"quantity": "barrier, from the bound molecule to the highest saddle", "eV": {"r²SCAN+rVV10": 0.04, "optB88-vdW": 0.05, "rev-vdW-DF2": 0.05, "RPBE": -0.01}, "agreement": "The slab's 3 methods with dispersion span 0.01 eV, about a value near zero."}, {"quantity": "energy of the highest saddle, from the reactants apart", "eV": {"r²SCAN+rVV10": -2.7, "optB88-vdW": -2.33, "rev-vdW-DF2": -2.47, "RPBE": -0.19}}, {"quantity": "largest rise to a saddle on the path itself, between the two states that give it in r²SCAN+rVV10", "definition": "The energy of saddle 2 less that of intermediate 1. It's the path's largest rise from a minimum to a later saddle.", "eV": {"r²SCAN+rVV10": 0.16, "optB88-vdW": 0.17, "rev-vdW-DF2": 0.18, "RPBE": 0.12}, "agreement": "The slab's 3 methods with dispersion span 0.02 eV, or 12% of r²SCAN+rVV10's value."}, {"quantity": "reaction energy with all the products on the surface, from the reactants apart", "eV": {"r²SCAN+rVV10": -3.91, "optB88-vdW": -3.55, "rev-vdW-DF2": -3.76, "RPBE": -1.12}}], "notes": ["In the potential, 8 of the 13 paths that were found reached the product with no saddle."], "states": [{"state": "the path's start", "is": "a minimum", "energy_eV": -2.74, "lengths_Å": {"Mo65–C66": 2.33, "C66–Co55": 2.3}, "bonded_neighbours_Å": {"Co55": "C66 2.30, 9 Co at 2.43 to 2.51", "Mo65": "C76 2.00, C68 2.01, C72 2.01, C70 2.26, C74 2.28, C66 2.33, Co53 2.72, Co49 2.73, Co54 2.74", "C66": "O67 1.20, Co54 1.82, Co55 2.30, Mo65 2.33"}, "bader_charges_e": {"Co55": 0.16, "Mo65": 1.32, "C66": 0.58, "sum over the atoms from the gas": -1.21}, "moments_muB": {"cell": 113.73, "Co55": 1.77, "Mo65": -0.05, "C66": -0.06}, "work_function_eV": 5.42, "dipole_e_Å": -0.12, "other_bonds_since_the_reactants": "Co49–Mo65, Co49–C74, Co53–Mo65, Co53–C70, Co54–Mo65, Co54–C66, Co57–C70, Co57–O71 and 2 more formed"}, {"state": "saddle 1", "is": "a saddle", "energy_eV": -2.74, "lengths_Å": {"Mo65–C66": 2.43, "C66–Co55": 2.32}, "imaginary_wavenumber_per_cm": 25, "bonded_neighbours_Å": {"Co55": "C66 2.32, 9 Co at 2.42 to 2.51", "Mo65": "C76 1.99, C68 2.01, C72 2.02, C70 2.23, C74 2.24, C66 2.43, Co53 2.71, Co49 2.72, Co54 2.77", "C66": "O67 1.19, Co54 1.79, Co55 2.32, Mo65 2.43"}, "bader_charges_e": {"Co55": 0.14, "Mo65": 1.32, "C66": 0.61, "sum over the atoms from the gas": -1.2}, "moments_muB": {"cell": 113.73, "Co55": 1.78, "Mo65": -0.05, "C66": -0.06}, "work_function_eV": 5.45, "dipole_e_Å": -0.14, "other_bonds_since_the_reactants": "Co49–Mo65, Co49–C74, Co53–Mo65, Co53–C70, Co54–Mo65, Co54–C66, Co57–C70, Co57–O71 and 2 more formed"}, {"state": "intermediate 1", "is": "a minimum", "energy_eV": -2.86, "lengths_Å": {"Mo65–C66": 3.77, "C66–Co55": 1.97}, "bonded_neighbours_Å": {"Co55": "C66 1.97, 9 Co at 2.42 to 2.47", "Mo65": "C76 1.99, C68 2.04, C72 2.04, C70 2.12, C74 2.14, Co53 2.54, Co49 2.67, Co52 2.95, Co54 3.07", "C66": "O67 1.18, Co54 1.95, Co55 1.97, Co59 2.01"}, "bader_charges_e": {"Co55": 0.09, "Mo65": 1.28, "C66": 0.58, "sum over the atoms from the gas": -1.34}, "moments_muB": {"cell": 113.82, "Co55": 1.58, "Mo65": 0.0, "C66": -0.08}, "work_function_eV": 5.48, "dipole_e_Å": -0.15, "other_bonds_since_the_reactants": "Co49–Mo65, Co49–C74, Co52–Mo65, Co52–C74, Co53–Mo65, Co53–C70, Co54–Mo65, Co54–C66 and 5 more formed"}, {"state": "saddle 2", "is": "a saddle", "energy_eV": -2.7, "lengths_Å": {"Mo65–C66": 3.98, "C66–Co55": 1.97}, "imaginary_wavenumber_per_cm": 118, "bonded_neighbours_Å": {"Co55": "C66 1.97, 9 Co at 2.42 to 2.48", "Mo65": "C72 1.97, C76 1.99, C68 2.06, C74 2.07, C70 2.52, Co53 2.55, Co49 2.66, Co52 2.80", "C66": "O67 1.18, Co54 1.95, Co55 1.97, Co59 2.01"}, "bader_charges_e": {"Co55": 0.1, "Mo65": 1.25, "C66": 0.58, "sum over the atoms from the gas": -1.32}, "moments_muB": {"cell": 114.09, "Co55": 1.59, "Mo65": 0.05, "C66": -0.08}, "work_function_eV": 5.58, "dipole_e_Å": -0.2, "other_bonds_since_the_reactants": "Co49–Mo65, Co52–Mo65, Co52–C74, Co53–Mo65, Co53–C70, Co54–C66, Co57–C70, Co59–C66 and 2 more formed, and Mo65–C70 parted"}, {"state": "the path's end", "is": "a minimum", "energy_eV": -3.17, "lengths_Å": {"Mo65–C66": 3.9, "C66–Co55": 1.96}, "bonded_neighbours_Å": {"Co55": "C66 1.96, 9 Co at 2.40 to 2.49", "Mo65": "C72 1.97, C76 2.01, C68 2.06, C74 2.11, C70 2.52, O71 2.32, Co53 2.60, Co49 2.69, Co52 2.89, Co54 3.13", "C66": "O67 1.18, Co54 1.95, Co55 1.96, Co59 2.00"}, "bader_charges_e": {"Co55": 0.09, "Mo65": 1.32, "C66": 0.57, "sum over the atoms from the gas": -1.44}, "moments_muB": {"cell": 113.93, "Co55": 1.58, "Mo65": 0.07, "C66": -0.08}, "work_function_eV": 5.49, "dipole_e_Å": -0.16, "other_bonds_since_the_reactants": "Co49–Mo65, Co52–Mo65, Co52–C74, Co53–Mo65, Co53–C70, Co54–Mo65, Co54–C66, Co56–C70 and 5 more formed, and Mo65–C70 parted"}, {"state": "the settled product", "bonded_neighbours_Å": {"Co55": "C66 1.74, 9 Co at 2.43 to 2.49", "Mo65": "C74 1.97, C72 1.97, C76 2.03, C68 2.42, C70 2.59, O69 2.28, O71 2.31, Co52 2.56, Co53 2.69, Co49 2.72", "C66": "O67 1.15, Co55 1.74"}, "bader_charges_e": {"Co55": 0.0, "Mo65": 1.41, "C66": 0.91}, "moments_muB": {"cell": 113.4, "Co55": 1.06, "Mo65": 0.22, "C66": -0.05}, "work_function_eV": 5.51, "dipole_e_Å": -0.17}], "vibrations_at_its_top": {"method": "r²SCAN+rVV10, harmonic, with imaginary wavenumbers written as negative", "moving_atoms": "C6MoO6", "zero_point_energy_less_the_reactants_eV": -0.1, "wavenumbers_per_cm": [2090, 2039, 1996, 1788, 1738, 1586, 585, 553, 530, 499, 460, 449, 439, 405, 400, 394, 377, 345, 343, 340, 304, 262, 253, 225, 213, 170, 144, 126, 119, 101, 97, 88, 80, 74, 54, 51, 36, 22, -121]}, "positions_Å": {"saddle 2": "Co52 2.43 -1.41 12.15; Co53 3.76 0.73 12.10; Co54 2.46 2.83 12.17; Co55 1.22 4.97 12.04; Co57 1.30 9.24 11.99; Co59 3.68 4.95 12.04; Co64 4.88 7.08 12.02; Mo65 2.50 0.40 14.29; C66 2.42 4.29 13.45; O67 2.42 4.49 14.62; C68 3.24 1.79 15.61; O69 3.61 2.47 16.45; C70 4.89 0.42 13.50; O71 5.65 0.38 14.41; C72 0.77 1.09 14.94; O73 -0.25 1.48 15.30; C74 1.24 -1.15 13.77; O75 0.27 -1.81 14.10; C76 2.73 -0.84 15.83; O77 2.85 -1.58 16.70", "the settled product": "Co52 -2.44 7.07 12.03; Co53 3.72 0.74 12.16; Co54 2.47 2.89 12.02; Co55 1.23 4.98 12.07; Co56 0.02 7.10 12.02; Co57 1.22 9.21 12.12; Co63 1.24 -3.58 12.08; Mo65 2.42 -0.26 14.29; C66 1.25 4.94 13.81; O67 1.26 4.92 14.96; C68 3.03 1.93 13.48; O69 2.97 1.91 14.70; C70 4.85 -0.08 13.42; O71 4.70 -0.33 14.61; C72 0.51 0.21 14.45; O73 -0.58 0.51 14.75; C74 1.97 -2.16 14.02; O75 1.61 -3.29 14.18; C76 2.14 -0.86 16.21; O77 1.93 -1.27 17.26"}, "notes_on_the_results": {"doubts": ["By the path's end, Co49–Mo65, Co52–Mo65, Co53–Mo65, Co53–C70, Co54–Mo65, Co56–C70, Co57–C70 and Mo65–O71 formed, and Mo65–C70 parted too. The energies include that.", "At saddle 2 none of the step's own bonds is clearly forming or breaking: each is either well beyond a bond's length or little changed by the unstable mode, in which O71 moves most. So it's either a very loose saddle or that of another motion on the way, such as a group's turning. Values that rest on it are this path's, and a better path may lie lower."]}}], "rates": {"about": "Rates are by transition-state theory, from each named method's energies on r²SCAN+rVV10's structures, with a value for each temperature. The spread is the range of the methods' logarithms. rev-vdW-DF2 and optB88-vdW are close kin, so their agreement shows little. Gases are ideal, with their translation, rigid rotation, symmetry number and spin. Calculated vibrations are r²SCAN+rVV10's harmonic ones, of the whole molecule and of the surface's light atoms that it engages. A small imaginary one counts as real, and any under 50 cm⁻¹ is raised to that. Every site is taken to cover 0.2 nm², to match the calculated one, to ignore its neighbours and to trap each molecule that strikes it while it's empty. Desorption follows from that by detailed balance. “At once” marks a constant over kT/h, about 10¹³ s⁻¹, where this theory fails and no spread is given. A reaction's rate is how fast an unreacted site is converted for good, if that were its only reaction. A product can fall back until its by-product leaves, or until a further step uses it up, which is assumed to take a second. Only the time that a site spends unreacted is counted, so a rate can exceed that step's. The rate includes the wait for a molecule, so it can't exceed the collisions, and methods that all reach that limit may still differ on the barrier. Tunnelling, other conformers and a weakly bound molecule's free gliding are left out, so the spread isn't the whole error. These are single steps on an ideal face, and not rates of growth.", "celsius": [150, 250, 350, 450], "gas_pressure_Pa": 10, "log10_collisions_with_a_site_per_second": [4.2, 4.2, 4.1, 4.1], "the_whole_molecule": {"vibrations": "calculated", "entropy_of_adsorption_J_per_mol_K_at_250_C_and_1_bar": -194, "desorption": {"log10_prefactor_per_second_at_250_C": 18.1, "arrhenius_activation_energy_eV_at_250_C": {"r²SCAN+rVV10": 2.72, "rev-vdW-DF2": 2.5, "optB88-vdW": 2.36}, "log10_rate_constant_per_second": {"r²SCAN+rVV10": [-14.3, -8.1, -3.9, -0.9], "rev-vdW-DF2": [-11.7, -6.0, -2.1, 0.6], "optB88-vdW": [-10.0, -4.6, -1.0, 1.6], "spread": [4.3, 3.5, 2.9, 2.5]}}, "log10_share_of_sites_taken_if_it_did_not_react": {"r²SCAN+rVV10": [0.0, 0.0, 0.0, 0.0], "rev-vdW-DF2": [0.0, 0.0, 0.0, 0.0], "optB88-vdW": [0.0, 0.0, 0.0, 0.0], "spread": [0.0, 0.0, 0.0, 0.0]}}, "reactions": [{"equation": "Mo(CO)₆ → Mo(CO)₅* + CO*", "vibrations": "calculated", "over_its_transition_state_from_the_bound_molecule": {"log10_prefactor_per_second_at_250_C": 12.9, "arrhenius_activation_energy_eV_at_250_C": {"r²SCAN+rVV10": 0.04, "rev-vdW-DF2": 0.05, "optB88-vdW": 0.05}, "log10_rate_constant_per_second": {"r²SCAN+rVV10": [12.4, 12.5, 12.6, 12.6], "rev-vdW-DF2": [12.4, 12.5, 12.5, 12.6], "optB88-vdW": [12.4, 12.5, 12.5, 12.6], "spread": [0.0, 0.0, 0.1, 0.0]}}, "log10_reverse_rate_constant_per_second": {"r²SCAN+rVV10": [-0.4, 2.3, 4.2, 5.6], "rev-vdW-DF2": [-1.3, 1.6, 3.6, 5.1], "optB88-vdW": [-0.6, 2.2, 4.1, 5.5], "spread": [0.9, 0.7, 0.6, 0.5]}, "log10_chance_that_a_colliding_molecule_reacts_before_it_leaves": {"r²SCAN+rVV10": [0.0, 0.0, 0.0, 0.0], "rev-vdW-DF2": [0.0, 0.0, 0.0, 0.0], "optB88-vdW": [0.0, 0.0, 0.0, 0.0], "spread": [0.0, 0.0, 0.0, 0.0]}, "log10_rate_per_site_per_second": {"r²SCAN+rVV10": [4.2, 4.2, 4.1, 4.1], "rev-vdW-DF2": [4.2, 4.2, 4.1, 4.1], "optB88-vdW": [4.2, 4.2, 4.1, 4.1], "spread": [0.0, 0.0, 0.0, 0.0]}}]}, "notes_on_the_results": {"doubts": ["The search for poses also met a reacted state (Mo(CO)₆ → MoC₅O₅* + CO*) at about -4.1 eV in r²SCAN+rVV10, below the bound molecule and every product on the surface that is given. No path to it is given, so the molecule may be held more firmly than these values and rates suggest."]}, "run_times": ["placing of the adsorbate's starts, by geometry alone: 5 s on 4 vCPUs (AMD EPYC).", "relaxations with a learned potential, and not DFT, 2 runs (77 atoms): 1 to 101 s each on one shared H100.", "anneals by molecular dynamics, and relaxations with a learned potential, and not DFT, 2 runs (77 atoms): 65 to 66 s each on one shared H100.", "search for poses with the learned potential PET-MAD-S 1.6.0 and D3 (77 atoms): 1,471 s on 16 vCPUs (Intel Xeon).", "search for poses with the learned potential PET-OMat-S 1.0.0 and D3 (77 atoms): 1,056 s on 16 vCPUs (Intel Xeon).", "r²SCAN+rVV10 relaxation in our DFT code, with the learned potential PET-OMat choosing the steps (64 atoms): 380 s on 16 vCPUs (AMD EPYC).", "r²SCAN+rVV10 single point in our DFT code, with a search for lower electronic states, 11 runs (64 to 77 atoms): 351 to 1,534 s each on 16 vCPUs (AMD EPYC, Intel Xeon).", "r²SCAN+rVV10 relaxation of a molecule in our DFT code, with the learned potential PET-MAD choosing the steps (13 atoms): 85 s on 8 vCPUs (AMD EPYC).", "r²SCAN+rVV10 single point of a molecule in our DFT code, with a search for lower electronic states (13 atoms): 46 s on 8 vCPUs (AMD EPYC).", "r²SCAN+rVV10 relaxation in our DFT code, with the learned potential PET-MAD choosing the steps, 14 runs (77 atoms): 1,004 to 3,781 s each on 16 vCPUs (AMD EPYC, Intel Xeon).", "search for the step's paths with the learned potential PET-MAD and D3(BJ) (77 atoms): 4,232 s on 16 vCPUs (Intel Xeon).", "r²SCAN+rVV10 search for saddles and their ends in our DFT code, with the learned potential PET-MAD choosing the steps, 2 runs (77 atoms): 3,022 to 9,728 s each on 32 vCPUs (AMD EPYC, Intel Xeon).", "rev-vdW-DF2 single point in our DFT code, with a search for lower electronic states, 3 runs (64 to 77 atoms): 185 to 349 s each on 16 vCPUs (AMD EPYC, Intel Xeon).", "optB88-vdW single point in our DFT code, with a search for lower electronic states, 3 runs (64 to 77 atoms): 155 to 327 s each on 16 vCPUs (AMD EPYC, Intel Xeon).", "RPBE single point in our DFT code, with a search for lower electronic states, 3 runs (64 to 77 atoms): 143 to 324 s each on 16 vCPUs (AMD EPYC, Intel Xeon).", "rev-vdW-DF2 single point of a molecule in our DFT code, with a search for lower electronic states (13 atoms): 25 s on 8 vCPUs (AMD EPYC).", "optB88-vdW single point of a molecule in our DFT code, with a search for lower electronic states (13 atoms): 25 s on 8 vCPUs (AMD EPYC).", "RPBE single point of a molecule in our DFT code, with a search for lower electronic states (13 atoms): 19 s on 8 vCPUs (AMD EPYC).", "rev-vdW-DF2 single points on 5 structures in our DFT code, with a search for lower electronic states (77 atoms): 1,020 s on 16 vCPUs (AMD EPYC).", "optB88-vdW single points on 5 structures in our DFT code, with a search for lower electronic states (77 atoms): 4,039 s on 16 vCPUs (Intel Xeon).", "RPBE single points on 5 structures in our DFT code, with a search for lower electronic states (77 atoms): 953 s on 16 vCPUs (AMD EPYC).", "r²SCAN+rVV10 force constants by finite differences in our DFT code, 3 runs (77 atoms): 6,241 to 7,260 s each on 16 vCPUs (AMD EPYC).", "r²SCAN+rVV10 force constants by finite differences in our DFT code (13 atoms): 432 s on 8 vCPUs (AMD EPYC)."]}